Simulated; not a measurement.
{"formula": "TmZn", "space_group": "Pm-3m", "property": "relaxed structure and ground state", "method": {"name": "BEEF-vdW", "program": "VASP 6.6.1", "in_general": "The crystal is relaxed with density functional theory in VASP, a plane-wave PAW code, using BEEF-vdW, a nonlocal van der Waals functional that was trained on molecules, solids and surfaces, with spin. DFT starts from a learned potential's guess (PET-MAD or PET-OMat) where that lies near the starting structure, and from the starting structure too where the guess goes far. A few collinear magnetic orders are tried wherever a moment survives, and the relaxation keeps the starting symmetry unless such an order lowers it. All this is at 0 K, for perfectly ordered crystals, without zero-point energy, spin–orbit coupling or a Hubbard U. VASP gives the energies, forces and stresses, and our own optimiser moves the atoms and the cell, with the stress corrected for the finite cutoff.", "caveats": ["Holding 4f in the core can leave false steps in formation energy against La and Lu, which keep it in the valence. We haven't measured them in BEEF-vdW. A frozen 4f shell overstates the lanthanides' contraction. In our r²SCAN tests against measured cells, insulators' volumes were typically 2% too large with Pr or Nd and 1 to 2% too small with Dy to Tm, against 0.5% too large with Y, La or Lu.", "Our PAW files hold the 4f electrons of Tm in the core, as those of a trivalent ion, so its 4f moments and levels are left out unless a method treats that shell by name."]}, "notes": ["Tm is calculated as trivalent, with its 4f electrons held in the core, so their moment and levels are left out.", "Holding 4f in the core can leave false steps in formation energy against La and Lu, which keep it in the valence. We haven't measured them in BEEF-vdW. A frozen 4f shell overstates the lanthanides' contraction. In our r²SCAN tests against measured cells, insulators' volumes were typically 2% too large with Pr or Nd and 1 to 2% too small with Dy to Tm, against 0.5% too large with Y, La or Lu."], "structure": {"cell": {"a": 3.529}, "sites": [["Tm", "1a", 0, 0, 0], ["Zn", "1b", 0.5, 0.5, 0.5]], "relaxed_in": "BEEF-vdW", "starting_structure": "a measured one from the Crystallography Open Database", "before_relaxation": {"space_group": "Pm-3m", "cell": {"a": 3.514}, "sites": [["Tm", "1a", 0, 0, 0], ["Zn", "1b", 0.5, 0.5, 0.5]]}}, "values": {"volume_Å3_per_atom": 21.98, "density_g_per_cm3": 8.85, "formation_energy_eV_per_atom": -0.361, "band_gap_eV": 0.0, "magnetic_order_without_4f_moments": "none"}, "measured": ["Measured at an unlisted temperature: a = 3.514 Å (Sov. J. Contemp. Phys. 25, 24, 1990; COD 1539463). The relaxed volume is 1.3% larger."], "notes_on_the_results": {"notes": ["Relaxed TmZn: space group Pm-3m, 2 atoms in the primitive cell, 21.98 Å³ per atom, 8.85 g/cm³", "Neighbours: Tm has 8 Zn at 3.06 Å and 6 Tm at 3.53 Å. Zn has 8 Tm at 3.06 Å [cube]. The shortest Zn–Zn distance is 3.53 Å.", "Formation energy: −0.361 eV per atom, from hcp Tm (space group P6_3/mmc) and hcp Zn (space group P6_3/mmc).", "Magnetism: no moments. No lower state came from starting with parallel or opposed spins. The first, coarse run had moments, which died in the relaxation. Tm's 4f moment is left out, since its 4f electrons are held in the core.", "Band gap (BEEF-vdW): none, so it is a metal. The density of states at the Fermi level, averaged over about 0.1 eV, is 1.09 per eV per atom."]}, "run_times": {"this_calculation": ["The learned potential PET-OMat, first guess at the structure, which DFT may not use (2 atoms): 7 s on 4 vCPUs (Intel Xeon).", "VASP, BEEF-vdW single point, 7 runs (light settings): from 9 s (2 atoms, 11×11×11 k-mesh) to 46 s (4 atoms, 512 k-points, spin-polarised) on 16 vCPUs, summing to 2.9 min.", "The learned potential PET-OMat, finite-difference Hessian to precondition DFT's relaxation, 3 runs (2 atoms): 7 to 10 s each on 4 vCPUs (Intel Xeon), summing to 25 s.", "VASP, BEEF-vdW relaxation, 3 runs (2 atoms, 3 steps): from 41 s (11×11×11 k-mesh, spin-polarised) to 49 s (2,916 k-points) on 16 vCPUs, summing to 2.2 min.", "VASP, BEEF-vdW single point with band energies (2 atoms, 11×11×11 k-mesh, bands at 118 k-points): 26 s on 16 vCPUs (AMD EPYC).", "Together these used 90 vCPU-minutes."]}}